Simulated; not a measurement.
{"title": "Co-reactant's ligand exchange, on β-Si₃N₄(0001) with 6.0 NH₂ and 6.0 NH per nm²: first WF₆ binds at N–H and loses F as HF; then NH₃ replaces the grafted group's F with NH₂, releasing HF (twice); and in this step NH₃ replaces the grafted group's F with NH₂, releasing HF", "sort": "co-reactant's ligand exchange", "process": "Steps of this sort occur in a co-reactant's half-cycle of atomic layer deposition. These molecules and this surface are one of many combinations that were calculated for comparison, and need not be a working process.", "equation": "N–WF₃(NH₂)₂* + NH₃ → N–WF₂(NH₂)₃* + HF", "notation": "A star marks what is bound to the surface. The atoms before a grafted atom count the surface's hydrogens that its ligands have taken, and it may be bonded to more.", "surface": "β-Si₃N₄(0001) with 6.0 NH₂ and 6.0 NH per nm², carrying the product of N–H* + WF₆ → N–WF₅* + HF, and then of N–WF₅* + NH₃ → N–WF₄(NH₂)* + HF, and then of N–WF₄(NH₂)* + NH₃ → N–WF₃(NH₂)₂* + HF. Its W atom is bonded to one N of the face's own. Beyond those equations, a proton has moved between the face's own groups, making an NH₂ bonded to two Si", "molecules": ["WF₆, tungsten hexafluoride", "NH₃, ammonia", "HF, hydrogen fluoride"], "series": [{"series": "on β-Si₃N₄(0001) with 6.0 NH₂ and 6.0 NH per nm²: NH₃ replaces one F of grafted WF₆ after another", "what_changes": "the number of ligands already replaced", "here": 2}], "method": {"slab": "The slab was cut from the bulk crystal, with five atomic planes. Its lowest layers are held at the bulk's places, and their cut bonds are capped with H. Its top was annealed with the learned potential PET-MAD-S 1.6, and r²SCAN+rVV10 then chose among several forms. The cell has r²SCAN+rVV10's own lattice constants. The crystal's own narrow channels run straight through the slab, to its held back. For this record DFT relaxed all but the 60 held atoms of the slab's 168 (WSi₄₅N₇₁H₄₈F₃), in a periodic cell of 13.16 by 13.16 Å at 120° (1.50 nm²) that is 27.5 Å high. Any DFT that went into making the slab beforehand, as for its lattice constants, was done in our DFT code, another plane-wave PAW code.", "dft": "Plane-wave PAW DFT in VASP 6.6.1, with a cutoff of 500 eV, the Γ point alone, Gaussian smearing of 0.01 eV and a dipole correction. Each gas is one molecule in a box, at the same cutoff. The PAW datasets are VASP's F_GW_new, H_GW, N_GW_new, Si and W_sv_GW, whose projectors are applied in real space on slabs. Structures were converged on r²SCAN+rVV10's own forces, to 0.03 eV/Å unless a doubt says otherwise, by our optimiser, in which a learned potential only chooses the next point. Each energy is then a single point from a fresh start, with its total moment held at a whole number. Where a closed shell on a slab had orbitals that polarise easily, or a narrow gap, a start with opposed moments was tried too, and a triplet if that won, if the gap was narrow or, in r²SCAN+rVV10, if one atom had filled and empty levels close together. A molecule with a small gap was tried at other total moments. Other methods began from r²SCAN+rVV10's moments, and on a slab kept an open shell's total. The lowest state is given, and that search can miss a lower one. The values in HSE06-D3(BJ), rev-vdW-DF2 and RPBE are such single points on r²SCAN+rVV10's structures, and not those methods' own minima or saddles. RPBE has no dispersion term, so can put a state that dispersion binds, as it does a large adsorbed molecule, far too high. Short launches in RPBE start each run, seed its spins, and print the charges of r²SCAN+rVV10's orbitals, which they then hold still. Their energies and forces, of which VASP can warn, aren't used.", "search": "Paths were searched with the potential PET-MAD (PET-MAD-S 1.6, learned from r²SCAN without spin), with D3(BJ) added. From 12 choices of reacting atoms it relaxed 288 poses with the bonds half made, tried to climb from 34 of them to saddles, and drove the bonds from 20 other starts, and found 28 paths, repeats included. The choices were of these sorts: at the grafted W, with the molecule's hydrogen going straight to the F; at the grafted W, with the proton brought to an NH₂ bonded to one W; at the grafted W, with the proton brought to an NH bonded to two Si. A second learned potential made 174 further searches for saddles and relaxed 200 poses of the adsorbed gas. 3 of the lowest paths were then tried in DFT. The record gives one that runs downhill from the gas if there is one, and otherwise the lowest, preferring those without side reactions. Each saddle has a negative curvature in DFT, and was followed down on both sides. A lower path, or another reaction altogether, may exist. Any barrier between the gas and the path's start wasn't searched for in DFT.", "clusters": "A value “on a cluster” is the slab's in HSE06-D3(BJ), plus the named method's less HSE06-D3(BJ)'s on H17F3N6Si3W, which is cut from each structure around the reacting atoms, with H on its 8 cut bonds. A gas is its own cluster. Those runs are PySCF's, all-electron and scalar-relativistic (X2C), with density fitting and no counterpoise correction. The functionals are in x2c-TZVPPall with added diffuse functions, and the VV10 and rVV10 terms are evaluated on densities that were converged without them. Whatever the cluster leaves out, such as most of a molecule's binding by dispersion, stays the hybrid's. As a test of the cut, the change from r²SCAN+rVV10 to HSE06-D3(BJ) in the barrier differs by 0.06 eV between cluster and slab, or 6% of that value. In six other cases, ωB97M-V's values on a cluster lay a mean 0.07 eV (6%) from its values on the whole slab in our DFT code, mostly binding more, and 0.19 eV (25%) for one adsorption.", "zero_point_terms": "They are harmonic, from the vibrations of 17 atoms at and around the reacting bonds, with all the others held. Each is for r²SCAN+rVV10's own states, and needn't suit a method whose value is between others. DFT's are from central differences of 0.03 Å, which soften the turning of an X–H, so that a free H₂'s or HF's reads up to about 200i cm⁻¹. "}, "known_errors": ["This sort of step missed our check against measurements. Against 4 measured apparent activation energies, of silanes with silica's OH and of water with Al–CH₃, with zero-point terms added, r²SCAN+rVV10 was off by 0.27 eV on average (31% of their mean size), and too low in 2. On the same structures the error was 0.26 eV (30%) in HSE06-D3(BJ), 0.28 eV (33%) in rev-vdW-DF2, 0.48 eV (56%) in RPBE. Of 5 differences over 0.3 eV between those cases, r²SCAN+rVV10 had the right sign in 3, and was off by 0.45 eV (55%) on average. One reference was measured in supercritical CO₂, and one is our slope through two measured rates. No barrier of a metal precursor, or on a nitride, was checked. As a rough test of energies, one molecule's ligand exchanges in r²SCAN+rVV10 released this share of a whole cycle's measured heat, which includes the film's condensation: 72% for Al₂O₃. These checks, and any counts of repeated searches, are from calculations in our DFT code, another code. On our DFT code's structures for 81 cases, VASP's barriers and energies differed from that code's by a mean 0.016 eV in r²SCAN+rVV10 (1.4% of their mean size), by 0.009 eV or less in HSE06-D3(BJ) and RPBE (under 1%), and by 0.031 eV in rev-vdW-DF2 (3%). In the 38 quickest of 64 cases that were repeated whole, r²SCAN+rVV10's values differed by a median 0.013 eV (1%). But three of those searches ended with another path or site, and had values up to fourfold, or 1.5 eV, apart.", "In 97 random steps of this kind, searched with one potential, a second search with twice the tries found a path more than 0.1 eV lower, or one with no barrier, in 16, where barriers averaged 0.9 eV. Three slower ones hadn't ended, and neither search can find a mechanism that wasn't among its routes.", "In our DFT code, a finer k-mesh moved barriers and reaction energies by under 0.01 eV on average (under 1%), and by 0.17 eV at most.", "Energies are electronic ones, extrapolated to no smearing, with no zero-point, thermal or entropy terms and no spin–orbit coupling. They hold for this slab and coverage, and the slab's size wasn't varied for this case."], "doubts": ["Some of these results are doubtful; see the notes after them."], "reacting_bonds": {"site_and_mechanism": "at the grafted W, with the proton brought to an NH₂ bonded to one W", "bonds_to_form": ["W159–N169"], "bonds_to_break": ["N169–H170", "W159–F161"], "pairs_that_the_search_drew_together": ["H170–F161", "H170–N163"]}, "outcome": "Two saddles were found on the path. The path's largest rise is from the adsorbed complex to the products apart.", "values": [{"quantity": "barrier", "definition": "The energy of saddle 2 less that of the adsorbed complex. It's the path's largest rise from a minimum to a later saddle. The path itself starts 0.83 eV above the latter, and no barrier between those two was calculated. In HSE06-D3(BJ) and RPBE, another of the path's saddles or minima gives a larger value, which is the one given.", "eV": {"r²SCAN+rVV10": 1.05, "HSE06-D3(BJ)": 0.87, "rev-vdW-DF2": 0.91, "RPBE": 0.8, "ωB97M-V on a cluster": 0.97}, "agreement": "The slab's 3 methods with dispersion span 0.18 eV, or 17% of r²SCAN+rVV10's value.", "zero_point_term_to_add_eV": {"r²SCAN+rVV10": -0.18}}, {"quantity": "saddle's energy from the gas", "definition": "The energy of saddle 2 less that of the reactants apart. It's negative where the saddle lies below the gas's level. In HSE06-D3(BJ) and RPBE, another of the path's saddles or minima gives a larger value, which is the one given.", "eV": {"r²SCAN+rVV10": 0.45, "HSE06-D3(BJ)": 0.45, "rev-vdW-DF2": 0.37, "RPBE": 0.72, "ωB97M-V on a cluster": 0.5}, "agreement": "The slab's 3 methods with dispersion agree on the sign, and span 0.08 eV, or 18% of r²SCAN+rVV10's value. RPBE, without dispersion, has the same sign as r²SCAN+rVV10.", "zero_point_term_to_add_eV": {"r²SCAN+rVV10": 0.0}}, {"quantity": "reverse barrier", "definition": "The energy of saddle 1 less that of intermediate 1. It's the largest such rise on the way back from the path's end.", "eV": {"r²SCAN+rVV10": 0.58, "HSE06-D3(BJ)": 0.76, "rev-vdW-DF2": 0.63, "RPBE": 0.71, "ωB97M-V on a cluster": 0.63}, "agreement": "The slab's 3 methods with dispersion span 0.18 eV, or 31% of r²SCAN+rVV10's value.", "zero_point_term_to_add_eV": {"r²SCAN+rVV10": 0.01}}, {"quantity": "largest rise", "definition": "Each method's own largest rise from one state to a later one, between the reactants and the products, among the states that it calculated. In r²SCAN+rVV10 it's from the adsorbed complex to the products apart.", "eV": {"r²SCAN+rVV10": 1.9, "HSE06-D3(BJ)": 1.58, "rev-vdW-DF2": 1.68, "RPBE": 1.18, "ωB97M-V on a cluster": 1.76}, "agreement": "The slab's 3 methods with dispersion span 0.32 eV, or 17% of r²SCAN+rVV10's value.", "zero_point_term_to_add_eV": {"r²SCAN+rVV10": -0.26}}, {"quantity": "adsorption energy", "definition": "The energy of the adsorbed complex less that of the reactants apart. It's negative where the gas binds. The value includes a change of the surface's own, in which N104–H139 parted. Only places near the reacting sites were searched.", "eV": {"r²SCAN+rVV10": -0.6, "HSE06-D3(BJ)": -0.42, "rev-vdW-DF2": -0.54, "RPBE": -0.07, "ωB97M-V on a cluster": -0.47}, "agreement": "The slab's 3 methods with dispersion agree on the sign, and span 0.18 eV, or 30% of r²SCAN+rVV10's value. RPBE, without dispersion, has the same sign as r²SCAN+rVV10.", "zero_point_term_to_add_eV": {"r²SCAN+rVV10": 0.18}}, {"quantity": "reaction energy", "definition": "The energy of the products apart less that of the reactants apart. It's negative where the step releases energy. The surface after was relaxed from this path's end, and may not be in its lowest form.", "eV": {"r²SCAN+rVV10": 1.31, "HSE06-D3(BJ)": 1.15, "rev-vdW-DF2": 1.14, "RPBE": 1.11, "ωB97M-V on a cluster": 1.29}, "agreement": "The slab's 3 methods with dispersion agree on the sign, and span 0.17 eV, or 13% of r²SCAN+rVV10's value. RPBE, without dispersion, has the same sign as r²SCAN+rVV10.", "zero_point_term_to_add_eV": {"r²SCAN+rVV10": -0.08}}, {"quantity": "reaction energy to the lowest product found", "definition": "The same equation's energy, to the lowest product of a separate search over sites and conformers, which a learned potential proposed and DFT relaxed. No path to that product was calculated. This case's series take this value. Its route or site, before it relaxed: at the grafted W, with the proton brought to an NH bonded to two Si. In it N101 is bonded to H125, Si65 and Si89; W159 is bonded to N134, F160, N166, N169, F161 and N163; N169 is bonded to H172, H171 and W159.", "eV": {"r²SCAN+rVV10": 1.09, "HSE06-D3(BJ)": 0.94, "rev-vdW-DF2": 0.97, "RPBE": 0.99}, "agreement": "The slab's 3 methods with dispersion agree on the sign, and span 0.15 eV, or 14% of r²SCAN+rVV10's value. RPBE, without dispersion, has the same sign as r²SCAN+rVV10."}, {"quantity": "reaction energy before anything leaves", "definition": "The energy of the path's end less that of the reactants apart. At the path's end the acid is a salt, with its proton on N163, 1.5 Å from the halide.", "eV": {"r²SCAN+rVV10": -0.1, "HSE06-D3(BJ)": -0.15, "rev-vdW-DF2": -0.22, "RPBE": 0.1, "ωB97M-V on a cluster": -0.02}, "agreement": "The slab's 3 methods with dispersion agree on the sign, and span 0.12 eV. RPBE, without dispersion, has the opposite sign to r²SCAN+rVV10.", "zero_point_term_to_add_eV": {"r²SCAN+rVV10": 0.1}}, {"quantity": "desorption energy of what leaves", "definition": "The energy of the products apart less that of the path's end. It includes the surface's relaxation afterwards, and no barrier to it was searched for. At the path's end the acid is a salt, with its proton on N163, 1.5 Å from the halide.", "eV": {"HSE06-D3(BJ)": 1.31, "rev-vdW-DF2": 1.36, "RPBE": 1.01, "ωB97M-V on a cluster": 1.31}, "zero_point_term_to_add_eV": {"r²SCAN+rVV10": -0.19}}], "rate_constants": {"about": "log₁₀ of rates in s⁻¹ over one saddle at one site, by harmonic transition-state theory. Each takes its method's energies, and r²SCAN+rVV10's quantum vibrations of the atoms that the zero-point terms cover, with those under 50 cm⁻¹ raised to that. The spread is that of the methods with dispersion. It isn't the whole error, since tunnelling, other paths, anharmonic motion and the other atoms' entropy are left out. None is given where a barrier is too low for the theory, or from a molecule that the method binds by under 3kT. They haven't been checked against measurements, and aren't rates of growth or etching.", "tables": [{"of": "From the gas over saddle 2. It's for a free site and an ideal gas at 1 Torr, and holds while adsorbed molecules mostly desorb again. None is given where they would mostly fill the site. In HSE06-D3(BJ) and RPBE another saddle or minimum gives a larger rise, so there the step is probably slower. The products lie above this saddle, so the whole step can be far slower.", "rates": [{"celsius": 100, "log10_per_second": {"r²SCAN+rVV10": -3.1, "HSE06-D3(BJ)": -2.0, "rev-vdW-DF2": -2.1, "RPBE": -6.1, "ωB97M-V on a cluster": -3.8}, "spread_in_decades": 1.8}, {"celsius": 200, "log10_per_second": {"r²SCAN+rVV10": -1.8, "HSE06-D3(BJ)": -0.9, "rev-vdW-DF2": -1.0, "RPBE": -4.2, "ωB97M-V on a cluster": -2.4}, "spread_in_decades": 1.5}, {"celsius": 300, "log10_per_second": {"r²SCAN+rVV10": -1.0, "HSE06-D3(BJ)": -0.2, "rev-vdW-DF2": -0.3, "RPBE": -2.9}, "spread_in_decades": 1.2}, {"celsius": 400, "log10_per_second": {"r²SCAN+rVV10": -0.3, "HSE06-D3(BJ)": 0.3, "rev-vdW-DF2": 0.3, "RPBE": -2.0, "ωB97M-V on a cluster": -0.7}, "spread_in_decades": 1.0}]}, {"of": "From the adsorbed complex over saddle 2. The molecule can desorb instead, so this doesn't rank gases by how readily they react. In HSE06-D3(BJ) and RPBE another saddle or minimum gives a larger rise, so there the step is probably slower. The products lie above this saddle, so the whole step can be far slower.", "rates": [{"celsius": 100, "log10_per_second": {"r²SCAN+rVV10": 1.9, "HSE06-D3(BJ)": 5.4, "rev-vdW-DF2": 3.7, "RPBE": null, "ωB97M-V on a cluster": 3.0}, "spread_in_decades": 3.5}, {"celsius": 200, "log10_per_second": {"r²SCAN+rVV10": 4.5, "HSE06-D3(BJ)": 7.3, "rev-vdW-DF2": 6.0, "RPBE": null, "ωB97M-V on a cluster": 5.4}, "spread_in_decades": 2.8}, {"celsius": 300, "log10_per_second": {"r²SCAN+rVV10": 6.3, "HSE06-D3(BJ)": 8.6, "rev-vdW-DF2": 7.5, "RPBE": null, "ωB97M-V on a cluster": 7.0}, "spread_in_decades": 2.3}, {"celsius": 400, "log10_per_second": {"r²SCAN+rVV10": 7.6, "HSE06-D3(BJ)": 9.5, "rev-vdW-DF2": 8.6, "RPBE": null, "ωB97M-V on a cluster": 8.2}, "spread_in_decades": 1.9}]}, {"of": "Backwards from intermediate 1 over saddle 1. The molecule can desorb instead, so this doesn't rank gases by how readily they react.", "rates": [{"celsius": 100, "log10_per_second": {"r²SCAN+rVV10": 4.3, "HSE06-D3(BJ)": 1.9, "rev-vdW-DF2": 3.6, "RPBE": 2.6, "ωB97M-V on a cluster": 3.6}, "spread_in_decades": 2.4}, {"celsius": 200, "log10_per_second": {"r²SCAN+rVV10": 6.0, "HSE06-D3(BJ)": 4.1, "rev-vdW-DF2": 5.5, "RPBE": 4.7, "ωB97M-V on a cluster": 5.5}, "spread_in_decades": 1.9}, {"celsius": 300, "log10_per_second": {"r²SCAN+rVV10": 7.2, "HSE06-D3(BJ)": 5.6, "rev-vdW-DF2": 6.7, "RPBE": 6.0, "ωB97M-V on a cluster": 6.7}, "spread_in_decades": 1.6}, {"celsius": 400, "log10_per_second": {"r²SCAN+rVV10": 7.9, "HSE06-D3(BJ)": 6.6, "rev-vdW-DF2": 7.6, "RPBE": 7.0, "ωB97M-V on a cluster": 7.6}, "spread_in_decades": 1.3}]}]}, "notes": ["Where two minima follow each other on the path, the saddle between them wasn't located. They can differ in conformation or in bonding.", "HSE06-D3(BJ)'s exact exchange is on VASP's coarser grid (PRECFOCK = Fast). "], "states": {"about": "All of these are r²SCAN+rVV10's, unless a key names another method. An atom's number is its place in the cell, and a bonded neighbour is any atom within about 1.3 times the sum of the covalent radii, which at a saddle can be a mere contact. Energies count from the surface before the step, with any arriving gas far away. An imaginary wavenumber is from DFT's curvature along a direction that the optimiser's model gave, so its size is roughly a lower limit. Stiff vibrations are the harmonic ones above 1300 cm⁻¹, of the atoms around the reacting bonds alone. A slab's gap and edges are those of the whole thin slab at its k-points, surface states and underside included, so they aren't the material's own. Where a molecule has no bound empty level, its LUMO is a state of its box. The dipole is the whole cell's, and is positive where its positive end is on top. Bader's charges are from VASP's smooth valence density, in basins that critic2 found, and in tests lay up to 0.23 e from those of our DFT code (about 6% of Si's, and 10% of H's). ", "in_order": [{"state": "the surface before the step", "is": "a minimum", "lengths_Å": {"W159–F161": 1.98}, "stiff_vibrations_per_cm": [1529, 1539, 3109, 3481, 3531, 3595, 3644], "bonded_neighbours_Å": {"W159": "N134 1.79, N163 1.95, N166 1.95, F160 1.94, F161 1.98, F162 2.02", "F161": "W159 1.98", "N163": "H164 1.01, H165 1.01, W159 1.95"}, "bader_charges_e": {"W159": 2.94, "F161": -0.74, "N163": -1.33}, "gap_eV": {"r²SCAN+rVV10": 3.3, "HSE06-D3(BJ)": 4.23}, "band_edges_from_the_vacuum_eV": {"r²SCAN+rVV10": {"highest_filled": -5.63, "lowest_empty": -2.33}, "HSE06-D3(BJ)": {"highest_filled": -6.25, "lowest_empty": -2.02}}, "dipole_e_Å": -0.4}, {"state": "the arriving gas", "is": "a molecule of NH₃", "lengths_Å": {"N169–H170": 1.01}, "stiff_vibrations_per_cm": [1663, 1665, 3449, 3570, 3574], "bonded_neighbours_Å": {"N169": "H171 1.01, H170 1.01, H172 1.01", "H170": "N169 1.01"}, "bader_charges_e": {"N169": -1.23, "H170": 0.41}, "homo_lumo_gap_eV": {"r²SCAN+rVV10": 6.21, "HSE06-D3(BJ)": 6.75}}, {"state": "the adsorbed complex", "is": "a minimum off the path, the lowest that was found with the gas whole, which may lie at another site", "energy_eV": -0.6, "lengths_Å": {"N169–H170": 1.02, "N169–W159": 2.31, "H171–W159": 2.69}, "bonded_neighbours_Å": {"W159": "F160 1.93, F161 1.96, F162 1.97, N134 1.94, N166 1.96, N163 1.99, N169 2.31", "N169": "H171 1.02, H170 1.02, H172 1.02, W159 2.31", "H170": "N169 1.02", "H171": "N169 1.02"}, "bader_charges_e": {"W159": 3.01, "N169": -1.27, "H170": 0.47, "H171": 0.47, "sum over the atoms from the gas": 0.14}, "gap_eV": {"r²SCAN+rVV10": 2.33, "HSE06-D3(BJ)": 3.23}, "dipole_e_Å": 0.13, "other_bonds_since_the_reactants": "N134–H139 formed, and N104–H139 parted"}, {"state": "the path's start", "is": "a minimum", "energy_eV": 0.23, "lengths_Å": {"W159–N169": 2.42, "N169–H170": 1.01, "W159–F161": 2.13, "H170–F161": 2.12, "H170–N163": 3.36}}, {"state": "saddle 1", "is": "a saddle", "energy_eV": 0.34, "lengths_Å": {"W159–N169": 2.29, "N169–H170": 1.03, "W159–F161": 2.67, "H170–F161": 1.67, "H170–N163": 3.07}, "angles_deg": {"H170–N169–W159": 101, "F161–W159–N169": 59}, "bonded_neighbours_Å": {"W159": "N134 1.81, N166 1.94, N163 1.97, N169 2.29, F162 1.95, F160 2.01", "F161": "none", "N163": "H164 1.01, H165 1.01, W159 1.97", "N169": "H172 1.01, H171 1.01, H170 1.03, W159 2.29", "H170": "N169 1.03"}, "bader_charges_e": {"W159": 2.87, "F161": -0.83, "N163": -1.32, "N169": -1.31, "H170": 0.56}, "gap_eV": {"r²SCAN+rVV10": 3.08, "HSE06-D3(BJ)": 4.03}, "dipole_e_Å": -0.03}, {"state": "intermediate 1", "is": "a minimum", "energy_eV": -0.24, "lengths_Å": {"W159–N169": 2.21, "N169–H170": 1.08, "W159–F161": 4.23, "H170–F161": 1.49, "H170–N163": 2.92}, "bonded_neighbours_Å": {"W159": "N134 1.78, N163 1.96, N166 1.96, N169 2.21, F160 1.96, F162 1.97", "F161": "none", "N163": "H164 1.01, H165 1.01, W159 1.96", "N169": "H171 1.02, H172 1.02, H170 1.08, W159 2.21", "H170": "N169 1.08"}, "bader_charges_e": {"W159": 2.86, "F161": -0.83, "N163": -1.31, "N169": -1.36, "H170": 0.59}, "gap_eV": {"r²SCAN+rVV10": 3.04, "HSE06-D3(BJ)": 3.98}, "dipole_e_Å": -0.46}, {"state": "intermediate 2", "is": "a minimum", "energy_eV": -0.12, "lengths_Å": {"W159–N169": 2.17, "N169–H170": 1.1, "W159–F161": 3.93, "H170–F161": 1.43, "H170–N163": 2.93}}, {"state": "saddle 2", "is": "a saddle", "energy_eV": 0.45, "lengths_Å": {"W159–N169": 2.0, "N169–H170": 2.31, "W159–F161": 3.76, "H170–F161": 0.95, "H170–N163": 2.1}, "angles_deg": {"H170–N169–W159": 81, "F161–W159–N169": 52}, "imaginary_wavenumber_per_cm": 387, "bonded_neighbours_Å": {"W159": "N134 1.81, N163 1.99, N169 2.00, N166 2.03, F162 1.96, F160 1.97", "F161": "H170 0.95", "N163": "H164 1.01, H165 1.01, W159 1.99", "N169": "H171 1.01, H172 1.01, W159 2.00", "H170": "F161 0.95"}, "bader_charges_e": {"W159": 2.9, "F161": -0.85, "N163": -1.34, "N169": -1.32, "H170": 0.8}, "gap_eV": {"r²SCAN+rVV10": 3.34, "HSE06-D3(BJ)": 4.29}, "dipole_e_Å": -0.47}, {"state": "the path's end", "is": "a minimum", "energy_eV": -0.1, "lengths_Å": {"W159–N169": 1.97, "N169–H170": 2.67, "W159–F161": 4.1, "H170–F161": 1.52, "H170–N163": 1.07}, "bonded_neighbours_Å": {"W159": "N134 1.79, N169 1.97, N166 2.00, N163 2.21, F162 1.91, F160 1.96", "F161": "none", "N163": "H164 1.02, H165 1.02, H170 1.07, W159 2.21", "N169": "H172 1.01, H171 1.02, W159 1.97", "H170": "N163 1.07"}, "bader_charges_e": {"W159": 2.89, "F161": -0.83, "N163": -1.37, "N169": -1.32, "H170": 0.59}, "gap_eV": {"r²SCAN+rVV10": 3.01, "HSE06-D3(BJ)": 3.95}, "dipole_e_Å": -0.47}, {"state": "the surface after the step", "is": "a minimum", "lengths_Å": {"W159–N169": 1.99}, "bonded_neighbours_Å": {"W159": "N134 1.82, N169 1.99, N166 1.99, N163 2.04, F160 1.96, F162 1.99", "N163": "H165 1.01, H164 1.01, W159 2.04", "N169": "H171 1.01, H172 1.01, W159 1.99"}, "bader_charges_e": {"W159": 2.92, "N163": -1.34, "N169": -1.34}, "gap_eV": {"r²SCAN+rVV10": 3.41, "HSE06-D3(BJ)": 4.33}, "band_edges_from_the_vacuum_eV": {"r²SCAN+rVV10": {"highest_filled": -5.7, "lowest_empty": -2.29}, "HSE06-D3(BJ)": {"highest_filled": -6.33, "lowest_empty": -1.99}}, "dipole_e_Å": -0.49}, {"state": "the leaving gas", "is": "a molecule of HF", "lengths_Å": {"H170–F161": 0.92}, "stiff_vibrations_per_cm": [4049], "bonded_neighbours_Å": {"F161": "H170 0.92", "H170": "F161 0.92"}, "bader_charges_e": {"F161": -0.75, "H170": 0.75}, "homo_lumo_gap_eV": {"r²SCAN+rVV10": 9.72, "HSE06-D3(BJ)": 10.73}}]}, "structures": {"about": "Positions in Å of the reacting groups and the atoms that hold them, with the vacuum along +z. The slab is periodic in its plane, so two bonded atoms may be printed a cell apart. The minima and saddles are r²SCAN+rVV10's.", "the path's start": "N134 1.94 8.82 14.40; W159 2.14 8.69 16.22; F160 1.88 9.44 18.05; F161 2.46 6.67 15.64; F162 4.07 8.62 16.36; N163 0.26 8.16 16.55; H164 -0.26 7.53 15.96; H165 -0.11 8.20 17.49; N166 2.15 10.65 16.10; N169 2.68 7.18 18.03; H170 2.77 6.23 17.69; H171 3.57 7.51 18.38; H172 2.00 7.23 18.78", "saddle 1": "N134 1.98 8.91 14.45; W159 2.20 8.94 16.25; F160 2.00 9.65 18.11; F161 2.37 6.35 15.62; F162 4.15 8.83 16.18; N163 0.38 8.31 16.62; H164 -0.08 7.62 16.04; H165 0.04 8.28 17.57; N166 2.15 10.88 16.11; N169 2.85 7.38 17.78; H170 2.79 6.52 17.23; H171 3.80 7.58 18.07; H172 2.25 7.38 18.59", "saddle 2": "N134 1.98 8.91 14.40; W159 2.27 9.00 16.19; F160 2.59 8.58 18.09; F161 2.15 5.26 16.60; F162 3.59 10.44 16.20; N163 0.72 7.80 16.57; H164 -0.01 7.57 15.91; H165 0.45 7.62 17.52; N166 1.19 10.62 16.75; N169 3.78 7.70 16.09; H170 2.09 6.21 16.57; H171 4.32 7.51 15.26; H172 4.34 7.55 16.93", "the path's end": "N134 1.95 8.97 14.45; W159 2.27 9.02 16.21; F160 2.45 9.07 18.17; F161 2.20 4.92 16.16; F162 3.34 10.60 16.21; N163 1.12 7.21 16.73; H164 0.18 7.21 16.35; H165 1.02 7.26 17.74; N166 0.57 9.98 16.65; N169 3.80 7.78 16.29; H170 1.60 6.28 16.50; H171 4.01 7.09 15.58; H172 4.12 7.45 17.19"}, "notes_on_the_results": {"doubts": ["The path's start lies 0.83 eV above the adsorbed complex. No path up to it was converged, so a higher saddle may lie there. Or a much easier way may start from that complex.", "By the adsorbed complex, N104–H139 parted too. The equation doesn't show that, and the energies include it."]}, "run_times": ["search for the lowest product with the learned potential PET-MAD and D3(BJ), 4 runs (166 to 172 atoms): 671 to 1,120 s each on 16 vCPUs (AMD EPYC, Intel Xeon).", "first guesses at the step's saddles with the learned potential PET-MAD and D3(BJ), 4 runs (166 to 172 atoms): 522 to 801 s each on 16 vCPUs (AMD EPYC, Intel Xeon).", "relaxations with a learned potential, and not DFT, 5 runs (164 to 172 atoms): 33 to 56 s each on one shared H100.", "checks of the proposed structures with the learned potential PET-MAD and D3(BJ), 5 runs (166 to 172 atoms): 56 to 672 s each on 8 vCPUs (AMD EPYC, Intel Xeon).", "search for the step's paths with the learned potential PET-MAD and D3(BJ) (172 atoms): 11,988 s on 16 vCPUs (AMD EPYC).", "searches for saddles and their ends with a learned potential, and not DFT, 3 runs (172 atoms): 20 to 330 s each on one shared H100.", "single points of a molecule or a capped cluster in HSE06-D3(BJ), ωB97M-V, r²SCAN+rVV10, in a triple-zeta basis, in PySCF, 7 runs (26 to 30 atoms): 349 to 435 s each on 16 vCPUs (AMD EPYC, Intel Xeon).", "single points of a molecule or a capped cluster in HSE06-D3(BJ), ωB97M-V, r²SCAN+rVV10, in a triple-zeta basis, in PySCF, 2 runs (2 to 4 atoms): 7 to 9 s each on 8 vCPUs (AMD EPYC, Intel Xeon)."]}